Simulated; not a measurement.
{"property": "core-level binding energies and their shifts (XPS)", "surface": "α-cristobalite SiO₂(101) with 4.9 OCH₃ per nm²", "species": "AlCl3 (aluminium trichloride), after a reaction on the surface. It is split into AlCl2 (bonded to the surface's O) and CH3Cl (with CH3 from the slab, with no bond to the surface). Within the adsorbate 1 Al–Cl bond opened. Within the slab 1 C–O bond opened.", "structure_from": "r²SCAN+rVV10 in our DFT code relaxed it, after a search with a learned potential. That search was for the whole adsorbate and met this product on the way, so other products may lie lower, and the barrier to it wasn't calculated. In that functional it lies at -1.74 eV from the clean slab and the free adsorbate.", "series": ["Core levels of the products of the adsorption of the methylaluminium chlorides on α-cristobalite SiO₂(101) with 4.9 OCH₃ per nm², changing the number of Cl", "Core levels of the products of the adsorption of compounds of Al on α-cristobalite SiO₂(101) with 4.9 OCH₃ per nm², changing the ligands", "Core levels of the products of the adsorption of AlCl3 on α-cristobalite SiO₂(101), changing how the surface is ended"], "slab": "The slab was cut from the bulk crystal, with two sheets of tetrahedra. Its lowest layers are held at the bulk's places, and their cut bonds are capped with H. Its top was annealed with the learned potential PET-MAD-S 1.6, and r²SCAN+rVV10 then chose among several forms. Here its cell has 64 O, 32 Si, 32 H, 8 C, Al and 3 Cl in all, on 1.63 nm², which makes 0.61 of the added species per nm².", "definition": "A binding energy is the energy that takes one electron out of that atom's core shell, with the other electrons relaxed and the nuclei held, as in the main line of an X-ray photoelectron spectrum (XPS). It counts from the clean face's vacuum level, with the substrate's own lines held where they are on the clean face, as spectra are aligned in practice. A measured spectrum counts from the sample's Fermi level, and so lies several eV lower, so it's the distances between the lines here, the substrate's included, that compare with one. A shift is this line less the other, so that a positive one is a higher binding energy. Its initial-state part is the change in the depth of the shell's Kohn–Sham level without a hole, and its final-state part is the rest, which is negative where the hole is better screened. Satellites, multiplets and vibrations are left out.", "method": "Plane-wave PAW DFT in VASP 6.6.1, in r²SCAN, HSE06 and PBEsol, all on that one structure, with a cutoff of 450 eV, real-space projectors, Gaussian smearing of 0.05 eV, the Γ point, and the Coulomb kernel cut off across the vacuum. The PAW files are O, Si_GW, H, C, Al_GW and Cl_GW. Each energy is the difference of two self-consistent total energies, with and without the hole (ΔSCF). The hole is spherical and has no spin, and the rest of the core is frozen. The runs have no spin. The electron leaves the slab. Our own classical correction turns the thin slab, with a hole in every cell, into a thick solid with one hole. It treats the hole as a charge in a layered dielectric (after Komsa and Pasquarello, Phys. Rev. Lett. 110, 095505, 2013), whose permittivity is the slab's own answer to a field in r²SCAN. With a hole the bands' fillings are held, with few or no empty bands, so VASP's warnings of too few bands and of their order are expected. The energy is minimised until a step gains under 3 meV, or for at most 16 steps (twice, if those still gain over 30), in PBEsol from the ground state's orbitals, and then in each other functional from the last one's. That aims at the state which grows out of the ground state, though where the hole pulls an empty level down, electrons can drift into it. Charges are Bader's, from critic2, and count the hole's own. They're only a rough guide to a shift, since a hole makes its atom's basin swell, and the border between two atoms of one element moves easily. So a species' gain of Bader electrons overstates what the hole draws from the slab, most of all where its atom is bonded to the surface. A bond here is a distance within about 0.4 Å of the sum of two covalent radii.", "scale": "The calculation gives only differences, so each functional is made to match one measured line of each element, which no shift depends on: Al 2p3/2 at 72.7 eV from the Fermi level in aluminium (as given by Preobrajenski et al., 2021), with HSE06 made to match r²SCAN on AlCl3 gas instead; Cl 2p3/2 at 207.39 eV in HCl gas (as given by Beach, 1985); O 1s at 539.9 eV in H2O gas (as given by Ozaki et al., 2016); C 1s at 290.84 eV in CH4 gas (as given by Wang and Chong, 2025); Si 2p3/2 at 107.1 eV in SiH4 gas (our estimate from the 107.3 eV that Ozaki et al., 2016 give for Si 2p, which we take for the doublet's centre). ", "known_errors": "Our lab check was on OH, water and small molecules on oxides, half of them on TiO₂. r²SCAN missed 14 measured shifts between two lines of one element in one sample by 0.30 eV on average, or 11% of their mean size (HSE06 by 0.31 eV and PBEsol by 0.29 eV), and by 1.1 at most, and had the right sign in 14 of the 14 of 0.2 eV or more. It missed 4 distances between lines of unlike elements by 0.34 eV on average, or 0.16% (HSE06 by 0.26 eV and PBEsol by 0.53 eV), and by 0.5 at most. That met our own marks. It had no case like this one, with such a species on this sort of substrate, so these values' errors may be larger. The scale of Al is set in a metallic crystal, and carries over to other materials less well. On such scales r²SCAN's binding energies of gases were off from measurements by -0.1 to +0.1 eV for Sn, -1.2 to -0.3 eV for Ti, -1.1 to -0.3 eV for Cr, +0.3 to +0.4 eV for Fe and +0.2 to +0.9 eV for Co (at most 0.3%), and no other element was tested. A distance between such a line and another element's has that error too, and shifts between like compounds should be surer. On the molecules by which we chose the PAW files, r²SCAN's shifts differed on average from those of all-electron PySCF, whose whole core relaxes, by 0.15 eV for Al (6%; 6 molecules; 0.09 eV in the final-state part alone), 0.09 eV for Cl (3%; 7 molecules; 0.03 eV in the final-state part alone), 0.03 eV for O (2%; 8 molecules; 0.05 eV in the final-state part alone), 0.05 eV for C (1%; 10 molecules; 0.03 eV in the final-state part alone) and 0.18 eV for Si (7%; 6 molecules; 0.11 eV in the final-state part alone). In tests on a few insulators and semiconductors, a line moved by 0.03 eV on average and 0.16 at most with the holes twice as far apart, at the same coverage (21 holes, in PBEsol); by 0.03 eV on average and 0.10 at most with a thicker slab (9 holes, in PBEsol); by 0.01 eV on average and 0.08 at most with a finer k-mesh (15 holes, in PBEsol); by 0.03 eV on average and 0.13 at most with a cutoff of 600 eV and exact projectors (9 holes, in r²SCAN). Between our thin slabs of one compound, the distance of the substrate's own lines from each other varies by up to about 0.4 eV (0.7 in SrTiO₃). No shift of a surface species from a free molecule was checked against measurements, and such a one also has the error of the face's vacuum level. The lines are for this coverage, and include the field of the species in the other cells. In three PBEsol tests outside metals, a quarter of the coverage moved a line by 0.14 to 0.37 eV, or 14 to 27% of the species' change to the vacuum level. A line also depends on its structure: bonds 0.02 Å shorter moved one molecule's Hf 4f by 0.22 eV.", "substrate": {"about": "Its own lines are of a hole on one atom near the clean slab's middle, which is only 5 Å under its outermost atoms, moved by their initial-state shifts to the mean of that element's atoms there.", "binding_energy_eV": {"Si 2p3/2": {"r²SCAN": 107.61, "HSE06": 107.63, "PBEsol": 107.39}, "O 1s": {"r²SCAN": 536.85, "HSE06": 536.8, "PBEsol": 536.86}}, "electronic_permittivity_in_the_slab's_middle_in_r²SCAN": 2.2, "change_of_the_vacuum_level_from_the_clean_face's_in_r²SCAN_eV": 0.63}, "lines": [{"line": "Al 2p3/2", "atom": "Al1", "which_is": "Al in AlCl2, bonded to 2 Cl, and to 2 O of the surface", "atoms_like_it_with_itself": 1, "bond_lengths_ang": {"Cl": [2.11, 2.12], "surface O": [1.7, 1.95]}, "height_over_the_clean_face's_outermost_heavy_atom_ang": -0.2, "binding_energy_eV": {"r²SCAN": 79.8, "HSE06": 79.76, "PBEsol": 79.57}, "shifts": [{"from": "free AlCl3's Al bonded to 3 Cl", "eV": {"r²SCAN": -2.84, "HSE06": -2.88, "PBEsol": -2.84}, "initial-state_part_in_r²SCAN_eV": -2.11, "final-state_part_in_r²SCAN_eV": -0.73}], "in_r²SCAN": {"bader_charge_without_and_with_the_hole_e": [2.45, 2.77], "species'_gain_of_bader_electrons_with_the_hole": 0.27, "correction_for_the_hole's_images_already_included_eV": 2.12}}, {"line": "Cl 2p3/2", "atom": "Cl2", "which_is": "Cl, bonded to C of the surface", "atoms_like_it_with_itself": 1, "bond_lengths_ang": {"surface C": [1.79]}, "height_over_the_clean_face's_outermost_heavy_atom_ang": 0.6, "binding_energy_eV": {"r²SCAN": 204.35, "HSE06": 204.32, "PBEsol": 204.37}, "shifts": [{"from": "free AlCl3's Cl bonded to Al", "eV": {"r²SCAN": -2.08, "HSE06": -2.1, "PBEsol": -2.07}, "initial-state_part_in_r²SCAN_eV": -1.41, "final-state_part_in_r²SCAN_eV": -0.67}], "in_r²SCAN": {"bader_charge_without_and_with_the_hole_e": [-0.3, 0.27], "species'_gain_of_bader_electrons_with_the_hole": 0.42, "correction_for_the_hole's_images_already_included_eV": 2.16}}, {"line": "Cl 2p3/2", "atom": "Cl3", "which_is": "Cl in AlCl2, bonded to Al", "atoms_like_it_with_itself": 2, "bond_lengths_ang": {"Al": [2.11]}, "height_over_the_clean_face's_outermost_heavy_atom_ang": 0.7, "binding_energy_eV": {"r²SCAN": 203.62, "HSE06": 203.6, "PBEsol": 203.65}, "shifts": [{"from": "free AlCl3's Cl bonded to Al", "eV": {"r²SCAN": -2.81, "HSE06": -2.83, "PBEsol": -2.79}, "initial-state_part_in_r²SCAN_eV": -1.99, "final-state_part_in_r²SCAN_eV": -0.82}], "in_r²SCAN": {"bader_charge_without_and_with_the_hole_e": [-0.8, 0.02], "species'_gain_of_bader_electrons_with_the_hole": 0.14, "correction_for_the_hole's_images_already_included_eV": 2.16}}, {"line": "O 1s", "atom": "O4", "which_is": "surface O bonded to Si, and to Al of the species", "atoms_like_it_with_itself": 1, "bond_lengths_ang": {"Si": [1.59], "species Al": [1.7]}, "height_over_the_clean_face's_outermost_heavy_atom_ang": -1.5, "binding_energy_eV": {"r²SCAN": 536.01, "HSE06": 535.93, "PBEsol": 536.03}, "shifts": [{"from": "the substrate's own line", "eV": {"r²SCAN": -0.84, "HSE06": -0.87, "PBEsol": -0.83}, "initial-state_part_in_r²SCAN_eV": -0.74, "final-state_part_in_r²SCAN_eV": -0.1}], "in_r²SCAN": {"bader_charge_without_and_with_the_hole_e": [-1.62, -0.9], "correction_for_the_hole's_images_already_included_eV": 2.02}}, {"line": "C 1s", "atom": "C5", "which_is": "surface C bonded to 3 H, and to Cl of the species", "atoms_like_it_with_itself": 1, "bond_lengths_ang": {"H": [1.09, 1.09, 1.09], "species Cl": [1.79]}, "height_over_the_clean_face's_outermost_heavy_atom_ang": 0.5, "binding_energy_eV": {"r²SCAN": 290.48, "HSE06": 290.47, "PBEsol": 290.39}, "in_r²SCAN": {"bader_charge_without_and_with_the_hole_e": [0.09, -0.88], "correction_for_the_hole's_images_already_included_eV": 2.16}}, {"line": "O 1s", "atom": "O6", "which_is": "surface O bonded to C and Si, and to Al of the species", "atoms_like_it_with_itself": 1, "bond_lengths_ang": {"C": [1.47], "Si": [1.69], "species Al": [1.95]}, "height_over_the_clean_face's_outermost_heavy_atom_ang": -0.9, "binding_energy_eV": {"r²SCAN": 538.85, "HSE06": 538.82, "PBEsol": 538.86}, "shifts": [{"from": "the substrate's own line", "eV": {"r²SCAN": 1.99, "HSE06": 2.02, "PBEsol": 1.99}, "initial-state_part_in_r²SCAN_eV": 2.04, "final-state_part_in_r²SCAN_eV": -0.05}], "in_r²SCAN": {"bader_charge_without_and_with_the_hole_e": [-1.43, -0.83], "correction_for_the_hole's_images_already_included_eV": 2.07}}], "agreement_of_the_functionals": {"shifts_whose_sign_they_agree_on": 5, "shifts_whose_sign_they_disagree_on": 0, "their_mean_span": "0.04 eV, or 2% of the shifts' mean size"}, "clean_face's_top_atoms'_binding_energies_in_r²SCAN_eV": ["C bonded to 3 H and O, 0.0 Å deep: 291.12", "O bonded to C and Si, 0.8 Å deep: 537.05", "O bonded to 2 Si, 2.3 Å deep: 537.03", "O bonded to C and Si, 1.3 Å deep: 537.11", "O bonded to 2 Si, 2.7 Å deep: 536.99"], "structure": {"about": "In Å, with z along the outward normal. The atoms with lines are numbered, and the rest of the species and the slab's nearest atoms follow.", "cell_ang": [[12.857, 0.0, 0.0], [-2.052, 12.692, 0.0], [0.0, 0.0, 21.0]], "atoms": ["Al1 0.00 0.00 0.00", "Cl2 -0.46 -3.69 0.84", "Cl3 -1.89 -0.05 0.95", "O4 0.19 -1.12 -1.27", "C5 1.32 -3.82 0.69", "O6 0.07 1.84 -0.66", "Cl 1.56 0.06 1.43", "H 1.73 -3.88 1.69", "H 1.69 -2.94 0.17", "H 1.54 -4.71 0.12", "C 0.09 2.81 0.45", "Si 0.07 -2.04 -2.57", "Si 0.21 2.58 -2.18", "H -0.59 2.43 1.22", "H 1.10 2.88 0.83", "H -0.27 3.77 0.08", "O 0.74 -1.17 -3.78", "O 0.31 1.37 -3.21", "O 1.49 3.55 -2.09", "O -1.45 -2.44 -2.96", "O -1.11 3.45 -2.46", "O 0.88 -3.44 -2.48", "H -4.60 0.32 0.06", "Si 1.44 0.27 -3.63", "O 2.57 0.34 -2.48", "H -4.27 1.87 0.84", "H 4.22 -1.58 1.28", "H -3.54 -4.03 0.27", "O 3.68 -1.11 -0.62", "C -4.62 1.40 -0.08", "O 4.00 -4.71 -1.02"]}, "run_times": ["the ground state of a slab in VASP, in PBEsol and then r²SCAN and then HSE06, with its answer to a field (140 atoms): 1,637 s on 16 vCPUs (AMD EPYC).", "a core hole of a slab in VASP, in PBEsol and then r²SCAN and then HSE06, 6 runs (140 atoms): 771 to 1,252 s each on 16 vCPUs (AMD EPYC, Intel Xeon)."]}